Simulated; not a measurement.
{"formula": "TbCr4Al8", "space_group": "I4/mmm", "property": "plasma frequency and Fermi velocity", "method": {"name": "r²SCAN", "program": "Our DFT code and BoltzTraP2 26.3.1", "known_error": "In our tests on 28 metals, its plasma frequencies missed the measured ones by 13% in the median and were mostly too high, most of all in the magnets Fe and FeSn, at 1.7 and 2.6 times the measured."}, "notes": ["BoltzTraP2 interpolated the bands from 357 irreducible k-points. The sums over the Fermi surface are at 300 K, without spin–orbit coupling. The plasma frequency is Drude's, unscreened. All electrons are taken to have one mean free path λ, which isn't calculated. Correlations that make electrons heavier are left out.", "These are the figures of the magnetic order that is given, and can change much with that order.", "The remaining notes are on the crystal's structure and ground state.", "Tb is calculated as trivalent, with its 4f electrons held in the core, so their moment and levels are left out. Its PAW file is pslibrary's, regenerated with an added f projector that was set by agreement with VASP.", "r²SCAN can give a metal moments that are too large, or that the real one lacks, and can choose the wrong order."], "values": {"plasma_frequency_eV": 2.16, "rms_fermi_velocity_1e5_m_per_s": 3.3, "resistivity_times_mean_free_path_1e-16_ohm_m2": 36.4, "lowest_plasma_frequency_eV": 1.61, "highest_plasma_frequency_eV": 2.38, "resistivity_times_mean_free_path_along_best_axis_1e-16_ohm_m2": 30.4, "resistivity_times_mean_free_path_along_worst_axis_1e-16_ohm_m2": 60.2}, "structure": {"cell": {"a": 9.017, "c": 5.19}, "sites": [["Tb", "2a", 0, 0, 0], ["Cr", "8f", 0.25, 0.25, 0.25], ["Al", "8i", 0.3488, 0, 0], ["Al", "8j", 0.2745, 0.5, 0]], "relaxed_in": "r²SCAN", "starting_structure": "a calculated one from the Materials Project"}, "ground_state": {"method": "r²SCAN", "program": "our DFT code", "energy_above_hull_meV_per_atom": 0, "magnetic_order_without_4f_moments": "antiferromagnetic"}, "notes_on_the_results": {"notes": ["The plasma frequency is 2.38 eV in the ab plane and 1.61 along c, with a root mean square of 2.16. On their own k-mesh, these sums have 0.26 states per eV and atom at the Fermi level.", "The resistivity times λ is 30.4 × 10⁻¹⁶ Ω m² in the ab plane and 60.2 along c, with a harmonic mean of 36.4."]}, "run_times": {"this_property": ["Our DFT code, r²SCAN single point with band energies, 7 runs (26 atoms, 250 k-points, spin-polarised): from 33 s (bands at 30 k-points) to 96 s (bands at 357 k-points) on 16 vCPUs (AMD EPYC), summing to 8.2 min.", "BoltzTraP2, band interpolation and Boltzmann transport, 4 runs (26 atoms, 14 bands): from 2 s (30 irreducible k-points) to 4 s (357 irreducible k-points) on 4 vCPUs (AMD EPYC), summing to 11 s.", "Together these used 2.2 vCPU-hours."]}}